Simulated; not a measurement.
{"formula": "C6H8GdNO9S", "space_group": "P-1", "property": "magnetic ground state among collinear orders", "method": {"name": "r²SCAN+rVV10", "program": "dft", "known_error": "On compounds whose moments are Gd's in our tests, it told rightly whether a magnet has a net moment or is an antiferromagnet in 74 of 88, and gave a net moment to 14 of the 68 antiferromagnets. Its competing phases and elements may have used one too. Put on one zero, their energies agreed within 0.13 meV per atom in nine of ten, but about one magnetic run in fifty ended in another state."}, "notes": ["The moments are spins alone, and a site's is that within a sphere whose radius is about 0.4 of its atom's shortest bond.", "The gap in r²SCAN+rVV10 is typically 20 to 30% too narrow, by our tests."], "caution": "Some of these results are doubtful; see the notes after them.", "values": {"magnetic_order": "ferromagnetic", "kind_of_order_is_decided_in_this_method": false, "net_moment_μB_per_formula_unit": 7.0, "magnetisation_T": 0.3, "site_moments_μB": {"Gd": 6.89}, "list_of_orders": [{"order": "spins opposed in none of the Gd–Gd pairs at 4.20 Å, all at 4.25 Å, all at 7.44 Å and all at 8.09 Å", "energy_meV_per_magnetic_atom": 0.0}, {"order": "spins opposed in none of the Gd–Gd pairs at 4.20 Å, all at 4.25 Å, none at 7.44 Å and all at 8.09 Å", "energy_meV_per_magnetic_atom": 0.0}, {"order": "spins opposed in none of the Gd–Gd pairs at 4.20 Å, all at 4.25 Å, none at 7.44 Å and none at 8.09 Å", "energy_meV_per_magnetic_atom": 0.0}, {"order": "parallel spins", "energy_meV_per_magnetic_atom": 0}, {"order": "spins opposed in all of the Gd–Gd pairs at 4.20 Å, none at 4.25 Å, all at 7.44 Å and all at 8.09 Å", "energy_meV_per_magnetic_atom": 0.1}]}, "structure": {"cell": {"a": 6.824, "b": 8.711, "c": 9.697, "alpha": 92.72, "beta": 103.52, "gamma": 98.32}, "sites": [["N", "2i", 0.2054, 0.239, 0.0323], ["H", "2i", 0.0323, 0.6735, 0.4636], ["H", "2i", 0.1551, 0.3182, 0.2224], ["H", "2i", 0.1829, 0.4206, 0.5494], ["H", "2i", 0.2277, 0.7393, 0.8704], ["H", "2i", 0.3589, 0.2681, 0.0771], ["H", "2i", 0.3652, 0.8522, 0.1209], ["H", "2i", 0.3792, 0.6203, 0.3633], ["H", "2i", 0.4896, 0.4434, 0.732], ["Gd", "2i", 0.3, 0.1091, 0.5955], ["C", "2i", 0.0736, 0.8575, 0.1631], ["C", "2i", 0.0799, 0.2701, 0.1149], ["C", "2i", 0.1273, 0.7627, 0.9371], ["C", "2i", 0.1433, 0.1741, 0.8937], ["C", "2i", 0.1629, 0.924, 0.3108], ["C", "2i", 0.2019, 0.8262, 0.0775], ["O", "2i", 0.0512, 0.9805, 0.3821], ["O", "2i", 0.1133, 0.3193, 0.5667], ["O", "2i", 0.2639, 0.6096, 0.5131], ["O", "2i", 0.2803, 0.1509, 0.832], ["O", "2i", 0.3118, 0.8526, 0.657], ["O", "2i", 0.3501, 0.9279, 0.3672], ["O", "2i", 0.3976, 0.2433, 0.4049], ["O", "2i", 0.4373, 0.6312, 0.7638], ["O", "2i", 0.4649, 0.6515, 0.2983], ["S", "2i", 0.4053, 0.7139, 0.6332]], "relaxed_in": "r²SCAN+rVV10", "starting_structure": "a measured one from the Crystallography Open Database"}, "ground_state": {"method": "r²SCAN+rVV10", "program": "dft", "energy_above_hull_meV_per_atom": 99}, "notes_on_the_results": {"notes": ["By their coarse meshes of k-points, the list's energies can be several meV off.", "The lowest orders that were compared lie within 1 meV per magnetic atom of each other, so in this method the crystal would order only below about 10 K, if at all, unless other pairs of spins couple more strongly.", "The magnetic order is undecided, since the lowest states are too close to rank with confidence. One of them has opposed spins and no net moment, and the values are for another.", "This is the lowest state found from 16 collinear starts. The list's distances and energies, per Gd, are from rougher runs with fewer k-points, on the structure relaxed from parallel spins. The list leaves out further states, from 0.0 up."]}}